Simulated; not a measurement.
{"formula": "AuS", "space_group": "C2/m", "property": "Mössbauer parameters", "of": {"nucleus": "197Au"}, "method": {"name": "r²SCAN+rVV10", "program": "dft", "known_error": "Those of linear gold(I) were 11 to 38% too small, and those of square-planar gold(III) up to 1.9 mm/s off, most of all where the measured one is near zero."}, "notes": ["Spin–orbit coupling is left out, which can move the gradients at and beside Au. In our tests it moved some heavy elements' by next to nothing, and Bi's in Bi₂Se₃ by over half."], "caution": "The crystal's structure or ground state is in some doubt; see the notes after the results.", "values": {"sites": {"Au1": {"isomer_shift_mm_per_s": null, "quadrupole_splitting_mm_per_s": 2.49, "Vzz_1e21_V_per_m2": 22.7, "asymmetry": 0.45, "Vzz_axis": "at 89° to its shortest bond (to S)"}, "Au2": {"isomer_shift_mm_per_s": null, "quadrupole_splitting_mm_per_s": -4.91, "Vzz_1e21_V_per_m2": -46.2, "asymmetry": 0.11, "Vzz_axis": "towards a neighbouring S"}}}, "structure": {"cell": {"a": 12.129, "b": 3.518, "c": 8.175, "beta": 103.91}, "sites": [["Au", "4i", 0.0397, 0, 0.297], ["Au", "4i", 0.3551, 0, 0.9861], ["S", "4i", 0.3277, 0, 0.6941], ["S", "4i", 0.4057, 0, 0.2791]], "relaxed_in": "r²SCAN+rVV10", "starting_structure": "a calculated one from the Alexandria database"}, "ground_state": {"method": "r²SCAN+rVV10", "program": "dft", "energy_above_hull_meV_per_atom": 6, "magnetic_order": "none"}, "notes_on_the_results": {"notes": ["The parameters are for atoms at rest. Velocities are for the γ ray of 77.3 keV. The splitting has the sign of eQVzz, for the ground level's tabulated quadrupole moment Q of +547 mb (Stone, IAEA, INDC(NDS)-0833, 2021). A site's number counts its element's sites in the structure's order.", "At Au1 the isomer shift comes out as +2.32 mm/s.", "At Au2 the isomer shift comes out as +2.13 mm/s.", "By Löwdin's projections in the DFT code, Au1's d orbitals hold 9.38 electrons, and dxy + dx²−y² − (dxz + dyz)/2 − dz² is −0.44, with z along the axis of Vzz; Au2's d orbitals hold 9.67 electrons, and dxy + dx²−y² − (dxz + dyz)/2 − dz² is +0.25, with z along the axis of Vzz. These counts move charge from anions to cations, so they compare only between sites with like neighbours, and to about 0.03 electron. A positive imbalance makes Vzz more positive, but uneven p orbitals, which aren't counted, often outweigh it.", "The isomer shift is against a source in Pt, from the density at the nucleus by a straight line that is fitted to the measured shifts of 12 sites. It misses those by nearly a fifth of their range, so the shift isn't given as a value.", "The remaining notes are on the crystal's structure and ground state.", "The crystal lies 6 meV per atom above another structure of this formula, one from our own calculations in space group C2/m too but with its atoms arranged differently.", "In r²SCAN+rVV10, a gap as narrow as this crystal's is often half the real one, or less."]}, "run_times": {"this_property": ["r²SCAN+rVV10 single point with electric field gradients (8 atoms, 240 k-points): 16 s on 4 vCPUs (Intel Xeon).", "r²SCAN+rVV10 single point (8 atoms, 240 k-points): 24 s on 4 vCPUs (AMD EPYC).", "Together these used 2.7 vCPU-minutes."]}}